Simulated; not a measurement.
{"formula": "Ag2Te", "space_group": "P2_1/c", "property": "Seebeck coefficient against doping and temperature", "of": {"carriers": "electrons"}, "method": {"name": "Boltzmann equation at a constant relaxation time, on r²SCAN's bands with spin–orbit coupling", "program": "The DFT code and BoltzTraP2 26.3.1", "known_error": "In our tests on six undoped semimetals at 300 K, it had the wrong sign in four, and missed the measured coefficients by 9 to 177 μV/K. In later tests with the DFT code on ScAs and WSi₂, whose bands overlap by over 1 eV, it had the right signs, and missed their small coefficients by up to 7 μV/K. In our tests on 18 doped crystals with gaps under 1 eV in r²SCAN, it missed 76 measured coefficients by 24 μV/K in the median, and nine in ten by under 100."}, "notes": ["BoltzTraP2 interpolated the bands from 657 k-points that symmetry leaves distinct, and misses further points near the edges by about 1 meV.", "Each mass is that of one parabolic band with as many electrons and the same conductivity or Seebeck coefficient. Those are of the electrons alone, and count the undoped crystal's own among them.", "The values without an axis are for grains of all orientations side by side. In so low a symmetry the axes are the conductivity's principal ones, which are found anew at each doping and temperature.", "While one sign of carrier conducts, the coefficient depends on how the relaxation time changes with energy, and not on its length. The second set of values has scattering in proportion to the density of states, which in doped crystals missed measurements by more, nearly always falling short, and sometimes had the wrong sign. Among undoped semimetals it had the measured sign in CoSi, NbP, NbAs, TaAs and ScAs, but on r²SCAN's bands not in Fe₂VAl.", "Doping only moves the Fermi level in the static crystal's bands, which is crude at 10²¹ per cm³. Phonon drag and polarons are left out, and whether the crystal can be so doped or so heated isn't calculated.", "The remaining notes are on the crystal's structure and ground state.", "A real form can lie above another if it is made at high pressure or temperature. DFT can also misrank two forms, as r²SCAN puts rutile above anatase, and hcp Co above bcc.", "r²SCAN puts Cu's and Ag's filled d levels too high, so such a compound's gap is typically 0.6 to 1.1 eV too narrow, and can close."], "caution": "Some of these results are doubtful; see the notes after them.", "structure": {"cell": {"a": 8.004, "b": 4.498, "c": 9.054, "beta": 121.93}, "sites": [["Ag", "4e", 0.0322, 0.1174, 0.1589], ["Ag", "4e", 0.3349, 0.645, 0.3471], ["Te", "4e", 0.2724, 0.1468, 0.5316]], "relaxed_in": "r²SCAN", "starting_structure": "a measured one from the Crystallography Open Database"}, "values": {"net_doping_per_cm3": [1e+18, 1e+19, 1e+20, 1e+21], "seebeck_coefficient_microvolt_per_K": {"300 K": [-2, -32, -23, null], "600 K": [2, -15, -46, null], "900 K": [-2, -12, -63, null]}, "seebeck_coefficient_with_scattering_by_density_of_states_microvolt_per_K": {"300 K": [-66, -48, -4, null], "600 K": [-56, -49, -9, null], "900 K": [-49, -46, -15, null]}, "seebeck_coefficient_by_axis_microvolt_per_K": {"best conducting": {"300 K": [-47, -49, -21, null], "600 K": [-42, -48, -42, null], "900 K": [-42, -47, -62, null]}, "second": {"300 K": [-29, -53, -24, null], "600 K": [-26, -40, -48, null], "900 K": [-25, -34, -66, null]}, "third": {"300 K": [164, 75, -28, null], "600 K": [146, 112, -54, null], "900 K": [122, 103, -60, null]}}, "conductivity_over_relaxation_time_1e18_per_ohm_m_s": {"300 K": [3.2, 3.5, 14, null], "600 K": [6.0, 6.2, 14, null], "900 K": [9.1, 9.2, 14, null]}, "conductivity_over_relaxation_time_by_axis_1e18_per_ohm_m_s": {"best conducting": {"300 K": [5.5, 6.5, 23, null], "600 K": [9.4, 10, 22, null], "900 K": [14, 14, 23, null]}, "second": {"300 K": [2.2, 2.7, 13, null], "600 K": [4.7, 5.0, 13, null], "900 K": [7.6, 7.8, 13, null]}, "third": {"300 K": [1.9, 1.5, 6.5, null], "600 K": [3.8, 3.5, 6.5, null], "900 K": [5.9, 5.8, 7.0, null]}}, "undoped_seebeck_coefficient_microvolt_per_K": {"300 K": 2, "600 K": 4, "900 K": 0}, "undoped_seebeck_coefficient_with_scattering_by_density_of_states_microvolt_per_K": {"300 K": -68, "600 K": -56, "900 K": -50}, "undoped_seebeck_coefficient_by_axis_microvolt_per_K": {"best conducting": {"300 K": -46, "600 K": -41, "900 K": -42}, "second": {"300 K": -26, "600 K": -24, "900 K": -24}, "third": {"300 K": 171, "600 K": 150, "900 K": 124}}, "undoped_conductivity_over_relaxation_time_1e18_per_ohm_m_s": {"300 K": 3.2, "600 K": 5.9, "900 K": 9.1}, "undoped_conductivity_over_relaxation_time_by_axis_1e18_per_ohm_m_s": {"best conducting": {"300 K": 5.4, "600 K": 9.3, "900 K": 14}, "second": {"300 K": 2.2, "600 K": 4.7, "900 K": 7.6}, "third": {"300 K": 1.9, "600 K": 3.8, "900 K": 6.0}}, "undoped_carriers_of_each_sign_per_cm3": {"300 K": 1.1e+19, "600 K": 2.5e+19, "900 K": 4.4e+19}, "fermi_level_above_the_conduction_band_bottom_eV": {"300 K": [0.08, 0.1, 0.39, null], "600 K": [0.14, 0.15, 0.38, null], "900 K": [0.2, 0.21, 0.37, null]}, "conductivity_mass_in_electron_masses": {"300 K": [0.12, 0.13, 0.2, null], "600 K": [0.15, 0.15, 0.2, null], "900 K": [0.17, 0.18, 0.21, null]}, "seebeck_mass_in_electron_masses": {"300 K": [0.15, 0.14, 0.16, null], "600 K": [0.15, 0.15, 0.17, null], "900 K": [0.16, 0.16, 0.19, null]}, "highest_power_factor_over_relaxation_time_1e10_W_per_m_K2_s": {"300 K": 0.99, "600 K": 3.3, "900 K": 9.2}, "doping_at_that_power_factor_per_cm3": {"300 K": 3e+19, "600 K": 2e+20, "900 K": 2e+20}, "seebeck_coefficient_at_that_power_factor_microvolt_per_K": {"300 K": -42, "600 K": -40, "900 K": -65}, "overlap_of_these_bands_eV": 0.03}, "ground_state": {"method": "r²SCAN", "program": "dft", "energy_above_hull_meV_per_atom": 9, "magnetic_order": "none"}, "notes_on_the_results": {"notes": ["The undoped crystal's own electrons and holes change the coefficient by 10 μV/K or more up to 10¹⁹ per cm³ at 300 K, up to 10¹⁹ at 600 K and up to 10²⁰ at 900 K, and the second set's often at heavier doping and lower temperature too. Those values, of which some even have their sign reversed, hang on the overlap, and on giving electrons and holes the same relaxation time. r²SCAN can close a real gap. HSE06 gives these bands a gap of 0.03 eV.", "The bands have an overlap of 0.03 eV, against an overlap of 0.10 eV without spin–orbit coupling. A narrow gap or an overlap can change much with the method, and these results with it.", "Within 0.3 eV of their bottom, the conduction bands have minima at Γ (one valley).", "If the real crystal has a gap, even HSE06 may leave it too narrow or closed, since the structure was relaxed without one, which can move the bonds that set it.", "The undoped values hang on the overlap, and the coefficient above all on the assumption that electrons and holes have the same relaxation time. At 300 and 600 K the two sets disagree even in its sign, so the bands alone don't settle it.", "A null Seebeck coefficient at one doping is where the Fermi level would lie over 0.5 eV beyond the overlap, which wasn't calculated.", "The highest power factor is sought among the dopings of 10¹⁷ to 10²¹ per cm³ that give the coefficient the carriers' own sign, and leave the Fermi level within 0.5 eV of the overlap. At 600 and 900 K it is still rising at one of those limits. At 300, 600 and 900 K its coefficient is under 100 μV/K in size, so the carriers' own conduction of heat would leave a poor thermoelectric.", "The remaining notes are on the crystal's structure and ground state.", "The crystal lies 9 meV per atom above another structure of this formula, one from our own calculations in space group P2_1/c too but with its atoms arranged differently."]}, "run_times": {"this_property": ["r²SCAN+SOC single point with band energies, 6 runs (12 atoms, 180 k-points): from 51 s (bands at 44 k-points) to 1.9 min (bands at 164 k-points) on 16 vCPUs (AMD EPYC), summing to 7.8 min.", "BoltzTraP2, band interpolation and Boltzmann transport (12 atoms, 8 bands, 657 irreducible k-points): 24 s on 4 vCPUs (AMD EPYC).", "BoltzTraP2, band interpolation and search for valleys (12 atoms, 8 bands, 657 irreducible k-points): 22 s on 4 vCPUs (AMD EPYC).", "Together these used 2.1 vCPU-hours."]}}